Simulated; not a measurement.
{"formula": "Ca6RuO8", "space_group": "Fm-3m", "property": "Bader charges", "method": {"name": "r²SCAN, with Bader's analysis of the density", "program": "our DFT code", "known_error": "In our tests on over 100 crystals, our DFT code's and VASP's mean charges of an element differed by 0.01 e in the median, and by about 0.3 e at most, in perchlorates, where our DFT code's match a calculation with all the electrons."}, "notes": ["Sites are numbered by element in the order of the structure's list, and are given only where an element's atoms differ by 0.05 e or more.", "A Bader charge is not an oxidation state: in a salt it's usually smaller, and in an alloy it also counts how the atoms share the space.", "Our own script averages the atoms' charges, and gives any maximum of the density on a bond between two like atoms of a non-metal or metalloid to those atoms.", "The remaining notes are on the crystal's structure and ground state.", "r²SCAN can choose the wrong magnetic order, or give one to a crystal that really has none."], "caution": "The crystal's structure or ground state is in some doubt; see the notes after the results.", "values": {"mean_charges_e": {"Ca": 1.54, "Ru": 1.73, "O": -1.37}, "charges_of_unlike_sites_e": {"O1": -1.51, "O2": -1.33}, "mean_basin_volumes_Å3": {"Ca": 11.8, "Ru": 11.3, "O": 15.8}}, "structure": {"cell": {"a": 9.431}, "sites": [["Ca", "24d", 0, 0.25, 0.25], ["Ru", "4a", 0, 0, 0], ["O", "8c", 0.25, 0.25, 0.25], ["O", "24e", 0.2183, 0, 0]], "relaxed_in": "r²SCAN", "starting_structure": "a calculated one, made by putting other elements into a structure from the Materials Project or the Crystallography Open Database and relaxing it with the learned potential PET-OMat"}, "ground_state": {"method": "r²SCAN", "program": "our DFT code", "energy_above_hull_meV_per_atom": 10, "magnetic_order": "antiferromagnetic"}, "notes_on_the_results": {"notes": ["The remaining notes are on the crystal's structure and ground state.", "In its magnetic order, a distortion strains the crystal by up to 0.5% and shifts atoms by up to 0.05 Å, which is averaged out in the structure that is given.", "Without a U, the gap in r²SCAN of a compound with moments on an open d shell can be several times too narrow.", "The ground state leaves out spin–orbit coupling, which is strong on Ru, and can change or remove the moments, and with them the order and any gap."]}, "run_times": {"this_property": ["Our DFT code, r²SCAN single point with Bader charges (30 atoms, 96 k-points, spin-polarised): 22 s on 16 vCPUs (AMD EPYC)."]}}